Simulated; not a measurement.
{"material": "Bi(0001) on RuB₂(110) (ruthenium diboride structure)", "family": "metal films on borides", "design": {"metal": "Bi(0001)", "substrate": "RuB2(110)"}, "interface": "Bi(0001) on RuB₂(110) (ruthenium diboride structure)", "metal_structure": "α-arsenic", "model": "A clean film on a clean face, at 0 K. It is strained to a common cell with at least six of its atoms to a layer, and never to a smaller one or a multiple of that, even where the two lattices match, so it usually meets the face at many different sites. The work of adhesion is the work to part them, or twice the metal's surface energy if that is less. The contact angle follows from it by the Young–Dupré equation.", "method": "r²SCAN+rVV10 with PAW at 450 eV, in the DFT code. The learned potential PET-MAD searched for the face's reconstruction and the film's placing, and DFT relaxed the lowest that it found, with the ceramic's lower half held and the film's outer layers rigid. There is no dipole correction. The metal's surface energy is for the film's own strain, by r²SCAN+rVV10, with its own PAW datasets and a smooth cutoff centred on 330 eV. The crystal was strained in the plane as the film is, and its planes' spacing was relaxed. A slab of eight such planes, with one cell in the plane and so no room to reconstruct, was relaxed, and counted from that crystal. With no strain that method gives 0.31 J/m², against 0.31 at 450 eV in the DFT code. Each material's crystal, the ceramic's surface energy and an insulator's band edges were calculated once beforehand, and aren't among this design's timed runs. The crystals and edges are from the DFT code, and a surface energy whose method isn't given above is from the DFT code.", "check_against_measurements": {"summary": "The work of adhesion was compared with published wetting, mostly read at second hand (Samsonov 1973, Passerone 2006 and 2007, and others). Nearly all is of liquid drops, whose works were divided by 0.78, the median ratio of the liquids' measured tensions to the calculated surface energies. On 18 pairs, changes were 1.21 J/m² off, against 1.36 for predicting none. All 18 were calculated to wet fully, though 13 were measured at over 90°, perhaps on oxidised faces. Each value is then twice the metal's surface energy, whatever the substrate. With one disputed pair, Cu on TiB₂, the method is no better than predicting no change. The height is unchecked. Those pairs are all on TiB₂, ZrB₂ and HfB₂, so the other borides are unchecked, as are films of Sb, Bi and compounds.", "properties": {"work of adhesion": {"bar": "missed, with an error in a change of 1.21 J/m² where at most 0.45 was allowed, and 55% of signs right where 80% were needed", "least_change_taken_as_resolved": "1.3 J/m²"}}}, "warnings": ["There is no spin–orbit coupling, which weakens the bonds of metallic bismuth, and lowers the conduction edge of a compound of lead or bismuth."], "caution": "Some of these results are doubtful; see the notes after them.", "work_of_adhesion_J_per_m2": 0.7, "work_to_part_J_per_m2": 1.09, "work_to_part_before_sides_relax_J_per_m2": 1.17, "work_to_part_by_PET_MAD_J_per_m2": 0.72, "given_back_as_sides_relax_J_per_m2": {"film": 0.04, "ceramic": 0.04}, "contact_angle_degrees": 0, "metal_surface_energy_J_per_m2": 0.35, "ceramic_surface_energy_mean_of_both_faces_J_per_m2": 2.53, "first_layer_above_highest_ceramic_atom_angstrom": 2.33, "first_layer_to_nearest_ceramic_atom": {"Bi–B": {"least_angstrom": 2.71, "mean_angstrom": 2.88, "film_atoms": 7, "film_atoms_near_the_least": 6, "near_means_within_angstrom": 0.35}, "Bi–Ru": {"least_angstrom": 2.79, "mean_angstrom": 2.86, "film_atoms": 7, "film_atoms_near_the_least": 7, "near_means_within_angstrom": 0.35}}, "in_the_top_angstrom_of_a_cell_of_the_bare_face": "4 B and 2 Ru", "area_angstrom2": 131.9, "film_principal_strains": [0.0328, 0.0306], "angle_as_laid_between_film_shortest_in_plane_bond_and_face_shortest_repeat_degrees": 30.1, "k_mesh": [3, 2, 1], "crystals": ["RuB₂ is indexed in Pmmn, with a = 2.862 Å, b = 4.634 Å, c = 4.035 Å, as DFT relaxed it. It started from the Crystallography Open Database's entry 1510818, which PET-MAD relaxed first.", "Bi is indexed in R-3m, with a = 4.521 Å, c = 12.034 Å, as DFT relaxed it. It started from the Crystallography Open Database's entry 9009658, which PET-MAD relaxed first."], "structure_relaxed_by_PET_MAD": {"cell_angstrom": [[0.0, -8.07, 0.0], [16.341, -4.035, 0.0], [0.0, 0.0, 30.882]], "elements": ["B", "B", "B", "B", "B", "B", "B", "B", "B", "B", "B", "B", "Ru", "Ru", "Ru", "Ru", "Ru", "Ru", "Ru", "Ru", "Ru", "Ru", "Ru", "Ru", "B", "B", "B", "B", "B", "B", "B", "B", "B", "B", "B", "B", "B", "B", "B", "B", "B", "B", "B", "B", "B", "B", "B", "B", "Ru", "Ru", "Ru", "Ru", "Ru", "Ru", "Ru", "Ru", "Ru", "Ru", "Ru", "Ru", "B", "B", "B", "B", "B", "B", "B", "B", "B", "B", "B", "B", "B", "B", "B", "B", "B", "B", "B", "B", "B", "B", "B", "B", "Ru", "Ru", "Ru", "Ru", "Ru", "Ru", "Ru", "Ru", "Ru", "Ru", "Ru", "Ru", "B", "B", "B", "B", "B", "B", "B", "B", "B", "B", "B", "B", "B", "B", "B", "B", "B", "B", "B", "B", "B", "B", "B", "B", "Ru", "Ru", "Ru", "Ru", "Ru", "Ru", "Ru", "Ru", "Ru", "Ru", "Ru", "Ru", "B", "B", "B", "B", "B", "B", "B", "B", "B", "B", "B", "B", "Bi", "Bi", "Bi", "Bi", "Bi", "Bi", "Bi", "Bi", "Bi", "Bi", "Bi", "Bi", "Bi", "Bi", "Bi", "Bi", "Bi", "Bi", "Bi", "Bi", "Bi", "Bi", "Bi", "Bi", "Bi", "Bi", "Bi", "Bi", "Bi", "Bi", "Bi", "Bi", "Bi", "Bi", "Bi", "Bi", "Bi", "Bi", "Bi", "Bi", "Bi", "Bi"], "positions_angstrom": [[9.222, -6.628, 5.5], [3.775, -6.628, 5.5], [9.222, -2.593, 5.5], [3.775, -2.593, 5.5], [14.669, -6.628, 5.5], [14.669, -10.663, 5.5], [6.498, -5.475, 5.5], [1.051, -5.475, 5.5], [6.498, -9.51, 5.5], [1.051, -1.441, 5.5], [11.944, -5.475, 5.5], [11.944, -9.51, 5.5], [8.4, -4.648, 5.904], [2.953, -4.648, 5.904], [8.4, -8.683, 5.904], [2.953, -8.683, 5.904], [13.846, -4.648, 5.904], [13.846, -8.683, 5.904], [5.675, -7.455, 5.906], [0.228, -7.455, 5.906], [5.675, -3.42, 5.906], [0.228, -3.42, 5.906], [11.122, -7.455, 5.906], [11.122, -3.42, 5.906], [10.351, -5.476, 6.182], [4.904, -5.476, 6.182], [10.351, -9.51, 6.182], [4.904, -1.441, 6.182], [15.798, -5.476, 6.182], [15.798, -9.51, 6.182], [7.627, -6.627, 6.18], [2.18, -6.627, 6.18], [7.627, -2.593, 6.18], [2.18, -2.593, 6.18], [13.074, -6.627, 6.18], [13.074, -10.662, 6.18], [10.729, -6.604, 7.791], [5.282, -6.604, 7.791], [10.729, -10.639, 7.791], [5.282, -2.57, 7.791], [16.176, -6.604, 7.791], [16.176, -10.639, 7.791], [8.005, -5.5, 7.791], [2.558, -5.5, 7.791], [8.005, -9.535, 7.791], [2.558, -1.465, 7.791], [13.452, -5.5, 7.791], [13.452, -9.535, 7.791], [9.962, -4.644, 8.297], [4.515, -4.644, 8.297], [9.962, -8.679, 8.297], [4.515, -8.679, 8.297], [15.408, -4.644, 8.297], [15.408, -8.679, 8.297], [7.239, -7.46, 8.296], [1.792, -7.46, 8.296], [7.239, -3.425, 8.296], [1.792, -3.425, 8.296], [12.686, -7.46, 8.296], [12.686, -3.425, 8.296], [6.464, -5.498, 8.753], [1.017, -5.498, 8.753], [6.464, -9.532, 8.753], [1.017, -1.463, 8.753], [11.91, -5.498, 8.753], [11.91, -9.532, 8.753], [9.187, -6.607, 8.753], [3.74, -6.607, 8.753], [9.187, -2.572, 8.753], [3.74, -2.572, 8.753], [14.634, -6.607, 8.753], [14.634, -10.642, 8.753], [6.799, -6.609, 10.234], [1.35, -6.606, 10.238], [6.796, -2.572, 10.229], [1.347, -2.57, 10.23], [12.24, -6.609, 10.229], [12.242, -10.645, 10.237], [9.522, -5.498, 10.231], [4.076, -5.495, 10.236], [9.521, -9.534, 10.232], [4.07, -1.462, 10.228], [14.968, -5.497, 10.226], [14.968, -9.532, 10.236], [6.033, -4.652, 10.691], [0.582, -4.648, 10.708], [6.017, -8.687, 10.682], [0.57, -0.615, 10.68], [11.468, -4.653, 10.676], [11.468, -8.688, 10.699], [8.752, -7.456, 10.687], [3.307, -7.454, 10.694], [8.742, -3.422, 10.691], [3.287, -3.418, 10.678], [14.189, -7.454, 10.678], [14.198, -11.49, 10.709], [7.976, -5.502, 11.193], [2.528, -5.498, 11.195], [7.966, -9.531, 11.19], [2.516, -1.458, 11.192], [13.413, -5.498, 11.183], [13.416, -9.531, 11.198], [10.694, -6.607, 11.196], [5.251, -6.606, 11.192], [10.691, -10.65, 11.201], [5.24, -2.576, 11.186], [16.135, -6.604, 11.196], [16.143, -10.642, 11.205], [8.308, -6.624, 12.781], [2.864, -6.628, 12.792], [8.319, -2.592, 12.788], [2.865, -2.588, 12.781], [13.755, -6.614, 12.757], [13.768, -10.659, 12.8], [5.584, -5.488, 12.778], [0.146, -5.479, 12.792], [5.593, -1.454, 12.77], [0.143, -1.452, 12.773], [11.028, -5.487, 12.763], [11.048, -9.519, 12.788], [7.528, -4.645, 13.169], [2.092, -4.641, 13.178], [7.533, -8.696, 13.102], [2.085, -0.629, 13.115], [12.971, -4.651, 13.123], [12.991, -8.677, 13.131], [10.244, -7.46, 13.178], [4.804, -7.473, 13.178], [10.256, -3.417, 13.142], [4.807, -3.416, 13.092], [15.693, -7.445, 13.136], [15.712, -11.5, 13.186], [9.439, -5.456, 13.466], [3.998, -5.467, 13.457], [9.445, -9.511, 13.469], [3.996, -1.446, 13.465], [14.881, -5.458, 13.47], [14.899, -9.508, 13.485], [6.716, -6.65, 13.444], [1.278, -6.636, 13.459], [6.715, -2.598, 13.465], [1.266, -2.603, 13.475], [12.162, -6.645, 13.45], [12.176, -10.654, 13.492], [16.406, -11.966, 15.932], [14.309, -8.044, 15.814], [11.906, -12.108, 15.846], [21.298, -12.029, 15.939], [18.86, -16.258, 15.941], [26.183, -12.02, 15.958], [23.638, -16.283, 15.947], [18.839, -13.425, 17.253], [16.541, -9.385, 17.554], [14.227, -13.449, 17.58], [23.748, -13.455, 17.245], [21.25, -9.404, 17.52], [12.042, -9.48, 17.515], [25.965, -17.475, 17.572], [16.606, -14.784, 19.758], [14.272, -10.749, 19.758], [11.937, -6.714, 19.758], [21.275, -14.784, 19.758], [18.94, -10.749, 19.758], [25.943, -14.784, 19.758], [23.609, -10.749, 19.758], [16.606, -12.094, 21.371], [14.272, -8.059, 21.371], [11.937, -12.094, 21.371], [21.275, -12.094, 21.371], [18.94, -16.129, 21.371], [25.943, -12.094, 21.371], [23.609, -16.129, 21.371], [18.94, -13.439, 23.769], [16.606, -9.404, 23.769], [14.272, -13.439, 23.769], [23.609, -13.439, 23.769], [21.275, -9.404, 23.769], [11.937, -9.404, 23.769], [25.943, -17.474, 23.769], [16.606, -14.784, 25.382], [14.272, -10.749, 25.382], [11.937, -6.714, 25.382], [21.275, -14.784, 25.382], [18.94, -10.749, 25.382], [25.943, -14.784, 25.382], [23.609, -10.749, 25.382]]}, "structure_relaxed_by_DFT": {"cell_angstrom": [[0.0, -8.07, 0.0], [16.341, -4.035, 0.0], [0.0, 0.0, 30.882]], "elements": ["B", "B", "B", "B", "B", "B", "B", "B", "B", "B", "B", "B", "Ru", "Ru", "Ru", "Ru", "Ru", "Ru", "Ru", "Ru", "Ru", "Ru", "Ru", "Ru", "B", "B", "B", "B", "B", "B", "B", "B", "B", "B", "B", "B", "B", "B", "B", "B", "B", "B", "B", "B", "B", "B", "B", "B", "Ru", "Ru", "Ru", "Ru", "Ru", "Ru", "Ru", "Ru", "Ru", "Ru", "Ru", "Ru", "B", "B", "B", "B", "B", "B", "B", "B", "B", "B", "B", "B", "B", "B", "B", "B", "B", "B", "B", "B", "B", "B", "B", "B", "Ru", "Ru", "Ru", "Ru", "Ru", "Ru", "Ru", "Ru", "Ru", "Ru", "Ru", "Ru", "B", "B", "B", "B", "B", "B", "B", "B", "B", "B", "B", "B", "B", "B", "B", "B", "B", "B", "B", "B", "B", "B", "B", "B", "Ru", "Ru", "Ru", "Ru", "Ru", "Ru", "Ru", "Ru", "Ru", "Ru", "Ru", "Ru", "B", "B", "B", "B", "B", "B", "B", "B", "B", "B", "B", "B", "Bi", "Bi", "Bi", "Bi", "Bi", "Bi", "Bi", "Bi", "Bi", "Bi", "Bi", "Bi", "Bi", "Bi", "Bi", "Bi", "Bi", "Bi", "Bi", "Bi", "Bi", "Bi", "Bi", "Bi", "Bi", "Bi", "Bi", "Bi", "Bi", "Bi", "Bi", "Bi", "Bi", "Bi", "Bi", "Bi", "Bi", "Bi", "Bi", "Bi", "Bi", "Bi"], "positions_angstrom": [[9.222, -6.628, 5.5], [3.775, -6.628, 5.5], [9.222, -2.593, 5.5], [3.775, -2.593, 5.5], [14.669, -6.628, 5.5], [14.669, -10.663, 5.5], [6.498, -5.475, 5.5], [1.051, -5.475, 5.5], [6.498, -9.51, 5.5], [1.051, -1.441, 5.5], [11.944, -5.475, 5.5], [11.944, -9.51, 5.5], [8.4, -4.648, 5.904], [2.953, -4.648, 5.904], [8.4, -8.683, 5.904], [2.953, -8.683, 5.904], [13.846, -4.648, 5.904], [13.846, -8.683, 5.904], [5.675, -7.455, 5.906], [0.228, -7.455, 5.906], [5.675, -3.42, 5.906], [0.228, -3.42, 5.906], [11.122, -7.455, 5.906], [11.122, -3.42, 5.906], [10.351, -5.476, 6.182], [4.904, -5.476, 6.182], [10.351, -9.51, 6.182], [4.904, -1.441, 6.182], [15.798, -5.476, 6.182], [15.798, -9.51, 6.182], [7.627, -6.627, 6.18], [2.18, -6.627, 6.18], [7.627, -2.593, 6.18], [2.18, -2.593, 6.18], [13.074, -6.627, 6.18], [13.074, -10.662, 6.18], [10.729, -6.604, 7.791], [5.282, -6.604, 7.791], [10.729, -10.639, 7.791], [5.282, -2.57, 7.791], [16.176, -6.604, 7.791], [16.176, -10.639, 7.791], [8.005, -5.5, 7.791], [2.558, -5.5, 7.791], [8.005, -9.535, 7.791], [2.558, -1.465, 7.791], [13.452, -5.5, 7.791], [13.452, -9.535, 7.791], [9.962, -4.644, 8.297], [4.515, -4.644, 8.297], [9.962, -8.679, 8.297], [4.515, -8.679, 8.297], [15.408, -4.644, 8.297], [15.408, -8.679, 8.297], [7.239, -7.46, 8.296], [1.792, -7.46, 8.296], [7.239, -3.425, 8.296], [1.792, -3.425, 8.296], [12.686, -7.46, 8.296], [12.686, -3.425, 8.296], [6.464, -5.498, 8.753], [1.017, -5.498, 8.753], [6.464, -9.532, 8.753], [1.017, -1.463, 8.753], [11.91, -5.498, 8.753], [11.91, -9.532, 8.753], [9.187, -6.607, 8.753], [3.74, -6.607, 8.753], [9.187, -2.572, 8.753], [3.74, -2.572, 8.753], [14.634, -6.607, 8.753], [14.634, -10.642, 8.753], [6.806, -6.601, 10.235], [1.359, -6.602, 10.239], [6.8, -2.561, 10.227], [1.35, -2.562, 10.228], [12.244, -6.598, 10.232], [12.253, -10.633, 10.234], [9.525, -5.501, 10.234], [4.082, -5.498, 10.236], [9.526, -9.541, 10.23], [4.075, -1.472, 10.226], [14.967, -5.506, 10.229], [14.976, -9.537, 10.237], [6.036, -4.637, 10.697], [0.585, -4.641, 10.708], [6.009, -8.678, 10.689], [0.56, -0.61, 10.689], [11.469, -4.639, 10.697], [11.469, -8.679, 10.703], [8.757, -7.463, 10.698], [3.314, -7.46, 10.702], [8.739, -3.423, 10.698], [3.286, -3.424, 10.69], [14.186, -7.46, 10.698], [14.203, -11.493, 10.714], [7.982, -5.506, 11.191], [2.54, -5.507, 11.194], [7.978, -9.531, 11.181], [2.529, -1.46, 11.177], [13.421, -5.499, 11.186], [13.431, -9.537, 11.196], [10.703, -6.596, 11.193], [5.263, -6.59, 11.189], [10.704, -10.637, 11.186], [5.252, -2.573, 11.177], [16.145, -6.604, 11.186], [16.157, -10.63, 11.198], [8.336, -6.615, 12.77], [2.894, -6.625, 12.782], [8.348, -2.577, 12.777], [2.909, -2.578, 12.765], [13.787, -6.609, 12.749], [13.788, -10.654, 12.786], [5.613, -5.473, 12.776], [0.166, -5.468, 12.786], [5.631, -1.443, 12.76], [0.18, -1.445, 12.765], [11.059, -5.48, 12.765], [11.071, -9.51, 12.774], [7.563, -4.633, 13.151], [2.128, -4.633, 13.152], [7.573, -8.69, 13.059], [2.128, -0.629, 13.057], [13.014, -4.654, 13.123], [13.02, -8.676, 13.113], [10.289, -7.452, 13.147], [4.847, -7.469, 13.143], [10.29, -3.4, 13.091], [4.858, -3.392, 13.07], [15.743, -7.428, 13.111], [15.742, -11.496, 13.152], [9.476, -5.453, 13.464], [4.037, -5.462, 13.459], [9.483, -9.52, 13.515], [4.044, -1.457, 13.512], [14.929, -5.473, 13.493], [14.931, -9.513, 13.511], [6.754, -6.64, 13.451], [1.314, -6.623, 13.458], [6.759, -2.569, 13.515], [1.322, -2.573, 13.505], [12.205, -6.629, 13.483], [12.205, -10.641, 13.513], [16.39, -11.99, 15.883], [14.32, -8.018, 15.747], [11.917, -12.088, 15.784], [21.222, -12.064, 15.884], [18.817, -16.236, 15.885], [26.134, -12.101, 15.877], [23.591, -16.259, 15.882], [18.778, -13.404, 17.226], [16.521, -9.394, 17.459], [14.182, -13.409, 17.497], [23.666, -13.423, 17.189], [21.205, -9.401, 17.395], [12.056, -9.45, 17.411], [25.943, -17.497, 17.416], [16.601, -14.814, 19.636], [14.267, -10.779, 19.636], [11.933, -6.744, 19.636], [21.27, -14.814, 19.636], [18.936, -10.779, 19.636], [25.939, -14.814, 19.636], [23.604, -10.779, 19.636], [16.601, -12.124, 21.248], [14.267, -8.089, 21.248], [11.933, -12.124, 21.248], [21.27, -12.124, 21.248], [18.936, -16.159, 21.248], [25.939, -12.124, 21.248], [23.604, -16.159, 21.248], [18.936, -13.469, 23.647], [16.601, -9.434, 23.647], [14.267, -13.469, 23.647], [23.604, -13.469, 23.647], [21.27, -9.434, 23.647], [11.933, -9.434, 23.647], [25.939, -17.504, 23.647], [16.601, -14.814, 25.26], [14.267, -10.779, 25.26], [11.933, -6.744, 25.26], [21.27, -14.814, 25.26], [18.936, -10.779, 25.26], [25.939, -14.814, 25.26], [23.604, -10.779, 25.26]]}, "work_of_adhesion_is_capped": "The calculated work to part is larger than the metal's own work of cohesion, so the work of adhesion is the latter. The work to part is the interface's, and a margin of under about 0.1 J/m² doesn't settle which would break first.", "notes_on_the_results": {"warnings": ["To fit the cell, the film's area is enlarged by over 5%. The metal's surface energy is that strained film's. The comparison with measurements used unstrained ones, so it doesn't test this one.", "The work to part, the contact angle and any cap on the work of adhesion are the strained film's too. A thick film or a drop would shed the strain, and its values would need a less strained cell."]}, "run_times": ["search of a film's placings with PET-MAD (186 atoms): 137 s on 16 vCPUs (AMD EPYC).", "r²SCAN+rVV10 relaxation of a slab, 5 runs (42 to 186 atoms): 42 to 378 s each on 16 vCPUs (AMD EPYC).", "r²SCAN+rVV10 relaxation of a metal's crystal and slab, 2 runs (2 to 8 atoms): 14 to 21 s each on 16 vCPUs (AMD EPYC)."]}